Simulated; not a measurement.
{"material": "amorphous Al₀.₉Si₀.₁O₁.₅₅ on monolayer WS₂", "family": "amorphous insulators on monolayer channels", "design": {"channel": "WS2", "host": "Al", "guest": "Si", "share": 0.1, "nitrogen": 0}, "what": "one periodic stack of amorphous Al₀.₉Si₀.₁O₁.₅₅ and monolayer WS₂, with two interfaces", "formula": "Al48W12H8O86S24Si5", "method": "A stack is periodic, with one perfect trigonal prismatic sheet of 12 formula units between the two faces of a film of the insulator. The film was melted and quenched alone by the learned potential PET-MAD, with every mass set to 25 u, and four hydrogens on each face, which extra anions balance (two H₂O in an oxide). Restraints kept it within 21 Å, the anions apart, and each hydrogen on an anion near its face. That potential, with D3's dispersion, laid the sheet on the film and set the stack's height. Then r²SCAN+rVV10 relaxed its atoms for up to about eight steps at Γ, and r²SCAN at one other k-point lined up the sheet and the film's middle by the potentials at their atoms. The insulator's edges are medians over 6 cells of the glass alone, which PET-MAD quenched and r²SCAN relaxed. They are from PBE0 with 1/ε∞ of exact exchange, in one snapshot of PET-MAD's zero-point and 300 K vibrations. The sheet is cut from the 2H crystal, as r²SCAN+rVV10 relaxes that. Its edges are the free sheet's in HSE06, each moved as spin–orbit coupling moves r²SCAN's. The code is our DFT code, but for the crystal, the spin–orbit shifts and the glass's ε∞, which are VASP's.", "check_against_measurements": {"summary": "This method failed its check, against 20 barriers for holes by photoemission on MoS₂ and WS₂ of one or more layers. A change of insulator was 1.31 eV off (root mean square), where 0.5 was allowed and predicting no change gives 1.28. The values were 1.0 eV off, and the worst, one each of TiO₂ and ZnO, 2.5 eV. Three changes of channel on silica were 0.95 eV off, against 0.57. Six conduction edges by internal photoemission were from 0.4 eV too low to 1.4 eV too high. These figures are from before hydrogen was tethered to the anions in the melt. The channel's gap, which the barrier for electrons subtracts, is unchecked, as are the density, the permittivity and the bonds.", "properties": {}}, "caveats": ["The barriers rest on the dipoles of the film's faces, which the potential and the assumed amount of hydrogen set, and the standard errors leave that out. The potential feels no long-range field, and nothing keeps a film unpolarised. So a stack's barriers are for the film's middle, between faces whose own can differ by 2 eV. An insulator that is grown on a sheet may meet it quite differently, and its screening of the sheet's gap isn't included.", "A stack has a gap if r²SCAN gives it over 0.3 eV at its one k-point. The others are averaged in, and the mean is unsound if they are the majority.", "By our own rule, a cell is partly crystallised if its cations' strongest Bragg peak is over half a perfect crystal's. Glassy ones have 0.15 to 0.4 of it, and some lie between.", "The hybrid's gaps of these glasses can miss those of real films by about 2 eV either way. Silica's is 9.9 eV against a measured 8.9 (Afanas'ev and Stesmans, 2000).", "The quick quench leaves defects in some films, such as molecules of water, or silicon with under four anions."], "against_photoemission": "This very pair wasn't compared. In the check's Al₂O₃ on monolayer WS₂, the barrier for holes is 0.32 eV above one group's measured value. This design may miss by another amount.", "this_stack": {"electron_barrier_ev": 1.148, "hole_barrier_ev": 4.266, "r2scan_gap_at_one_k_point_ev": 2.486}, "mean_of_all_stacks": {"electron_barrier_ev": 1.955, "hole_barrier_ev": 3.457, "percent_with_a_gap": 93.75}, "partly_crystallised": false, "strongest_bragg_peak_of_the_cations": 0.287, "closest_pair_across_without_hydrogen": {"atoms": "S–O", "angstrom": 2.93}, "hydrogens_on_no_anion": 0, "oxygens_with_two_or_more_hydrogens": 0, "silicons_with_under_four_anions": 0, "quench_ps": 14.4, "structure_from_learned_potential": {"lattice_angstrom": [[10.97, 0.0, 0.0], [-5.485, 9.5, 0.0], [0.0, 0.0, 26.689]], "sites_fractional": [["W", 0.1468, 0.6585, 0.0487], ["S", 0.8134, 0.3253, 0.9905], ["S", 0.813, 0.3248, 0.1073], ["W", 0.3123, 0.9911, 0.048], ["S", 0.9797, 0.6586, 0.9906], ["S", 0.9807, 0.6587, 0.1078], ["W", 0.146, 0.1587, 0.0488], ["S", 0.8132, 0.824, 0.9916], ["S", 0.8134, 0.826, 0.1082], ["W", 0.3134, 0.492, 0.0486], ["S", 0.9799, 0.1591, 0.9907], ["S", 0.9801, 0.1593, 0.1077], ["W", 0.4796, 0.8245, 0.0487], ["S", 0.147, 0.4918, 0.9901], ["S", 0.1475, 0.4926, 0.1073], ["W", 0.4792, 0.3251, 0.0485], ["S", 0.1449, 0.9914, 0.9902], ["S", 0.1475, 0.9928, 0.1071], ["W", 0.6464, 0.6584, 0.0496], ["S", 0.3129, 0.3251, 0.9902], ["S", 0.3134, 0.3257, 0.1072], ["W", 0.8138, 0.9921, 0.0495], ["S", 0.4809, 0.6585, 0.9903], ["S", 0.479, 0.6585, 0.1075], ["W", 0.6463, 0.159, 0.0488], ["S", 0.3135, 0.8244, 0.9898], ["S", 0.3136, 0.8264, 0.1069], ["W", 0.8136, 0.492, 0.0493], ["S", 0.4802, 0.1588, 0.9898], ["S", 0.477, 0.1577, 0.1059], ["W", 0.9798, 0.825, 0.0494], ["S", 0.647, 0.4924, 0.9907], ["S", 0.6454, 0.4903, 0.1076], ["W", 0.9803, 0.3256, 0.049], ["S", 0.6469, 0.9923, 0.9908], ["S", 0.6461, 0.9926, 0.1073], ["O", 0.4277, 0.1179, 0.4952], ["O", 0.8307, 0.557, 0.2464], ["O", 0.1861, 0.2561, 0.2932], ["O", 0.3499, 0.6932, 0.8533], ["O", 0.2087, 0.8881, 0.451], ["O", 0.6511, 0.3904, 0.5405], ["O", 0.3854, 0.3296, 0.3519], ["O", 0.0827, 0.2079, 0.7868], ["Si", 0.9922, 0.2865, 0.8043], ["O", 0.2841, 0.3955, 0.6097], ["O", 0.903, 0.1919, 0.2596], ["Al", 0.2716, 0.0214, 0.7788], ["O", 0.6077, 0.1796, 0.1986], ["O", 0.3644, 0.6923, 0.4275], ["Al", 0.2901, 0.6761, 0.5587], ["O", 0.6766, 0.8708, 0.6177], ["Al", 0.636, 0.7767, 0.552], ["O", 0.2876, 0.8098, 0.3465], ["Al", 0.9757, 0.8922, 0.5458], ["Al", 0.8151, 0.9357, 0.4709], ["O", 0.6078, 0.1364, 0.5795], ["Al", 0.5413, 0.4413, 0.5067], ["Al", 0.094, 0.9426, 0.6668], ["Al", 0.9674, 0.2933, 0.6847], ["O", 0.1046, 0.6064, 0.4134], ["O", 0.4013, 0.9626, 0.253], ["Al", 0.4182, 0.9194, 0.7308], ["O", 0.2567, 0.4121, 0.4228], ["O", 0.8433, 0.7, 0.3256], ["O", 0.9162, 0.2993, 0.7509], ["O", 0.0804, 0.7907, 0.2754], ["O", 0.0509, 0.272, 0.3619], ["Al", 0.4494, 0.8495, 0.8249], ["Al", 0.1692, 0.7817, 0.3981], ["Al", 0.996, 0.016, 0.7769], ["Al", 0.5407, 0.1325, 0.4458], ["Al", 0.5294, 0.6137, 0.3279], ["O", 0.9712, 0.9142, 0.4798], ["Al", 0.2985, 0.9492, 0.5086], ["O", 0.8056, 0.4779, 0.62], ["O", 0.8622, 0.1863, 0.84], ["Al", 0.2627, 0.897, 0.2929], ["O", 0.9648, 0.1652, 0.6364], ["Al", 0.604, 0.123, 0.6445], ["Al", 0.7562, 0.9269, 0.3546], ["O", 0.8301, 0.9536, 0.8009], ["O", 0.5336, 0.2325, 0.6645], ["O", 0.4937, 0.8214, 0.7624], ["O", 0.3258, 0.5003, 0.7742], ["Al", 0.1627, 0.6639, 0.6673], ["O", 0.2449, 0.535, 0.5149], ["O", 0.6072, 0.5189, 0.6325], ["O", 0.0143, 0.959, 0.7194], ["O", 0.3073, 0.9974, 0.7136], ["O", 0.1107, 0.9675, 0.8126], ["Al", 0.4738, 0.8346, 0.4676], ["O", 0.5094, 0.9495, 0.6687], ["O", 0.5758, 0.7959, 0.3395], ["Al", 0.3158, 0.3021, 0.4496], ["Al", 0.0009, 0.1688, 0.3045], ["O", 0.3577, 0.826, 0.5178], ["Si", 0.5206, 0.1295, 0.2515], ["Al", 0.9455, 0.4555, 0.5998], ["Al", 0.0641, 0.7471, 0.5856], ["O", 0.0912, 0.4347, 0.8282], ["O", 0.5975, 0.1188, 0.7563], ["Al", 0.9234, 0.484, 0.4236], ["Al", 0.3099, 0.2012, 0.3016], ["Al", 0.7305, 0.5584, 0.5795], ["Al", 0.0121, 0.8772, 0.3189], ["O", 0.2242, 0.1246, 0.6521], ["O", 0.3967, 0.3683, 0.6973], ["O", 0.8787, 0.1189, 0.4603], ["O", 0.6345, 0.611, 0.5363], ["O", 0.0822, 0.6042, 0.5677], ["Al", 0.906, 0.2221, 0.4022], ["O", 0.5054, 0.3845, 0.4451], ["Al", 0.2408, 0.3734, 0.3541], ["O", 0.0685, 0.2521, 0.5403], ["O", 0.4508, 0.6452, 0.6781], ["Al", 0.2589, 0.3249, 0.7493], ["O", 0.1545, 0.9039, 0.5503], ["Al", 0.2381, 0.3872, 0.5455], ["O", 0.3061, 0.411, 0.8776], ["O", 0.6409, 0.1586, 0.2924], ["Al", 0.202, 0.5281, 0.4481], ["Al", 0.6948, 0.2581, 0.3454], ["Al", 0.797, 0.6877, 0.3936], ["O", 0.5118, 0.9694, 0.4276], ["O", 0.3561, 0.3523, 0.5152], ["O", 0.4619, 0.6952, 0.5756], ["O", 0.2062, 0.0162, 0.3137], ["O", 0.8491, 0.3441, 0.3814], ["O", 0.0002, 0.3893, 0.458], ["Si", 0.6859, 0.2583, 0.5388], ["O", 0.8962, 0.707, 0.5632], ["O", 0.0385, 0.4714, 0.6562], ["O", 0.2975, 0.7318, 0.6218], ["O", 0.1391, 0.3142, 0.6996], ["O", 0.9863, 0.9386, 0.6135], ["O", 0.4415, 0.2179, 0.262], ["Al", 0.272, 0.5183, 0.8399], ["Al", 0.7452, 0.2751, 0.7348], ["O", 0.6841, 0.4196, 0.3287], ["O", 0.7348, 0.4246, 0.7267], ["O", 0.201, 0.1393, 0.428], ["O", 0.8301, 0.9314, 0.5447], ["Si", 0.775, 0.0134, 0.8455], ["Al", 0.3815, 0.6539, 0.738], ["Al", 0.156, 0.2386, 0.6434], ["O", 0.7756, 0.0891, 0.3647], ["O", 0.8602, 0.3216, 0.5534], ["Al", 0.8584, 0.9919, 0.6116], ["O", 0.5608, 0.2261, 0.3896], ["O", 0.8221, 0.9663, 0.8966], ["Al", 0.5544, 0.3895, 0.3811], ["O", 0.2613, 0.7141, 0.7214], ["O", 0.7936, 0.8495, 0.4082], ["O", 0.6014, 0.5756, 0.2766], ["O", 0.3596, 0.9365, 0.7998], ["Al", 0.4387, 0.4934, 0.65], ["O", 0.7754, 0.2253, 0.6724], ["O", 0.0423, 0.8395, 0.3829], ["O", 0.3475, 0.5621, 0.3357], ["O", 0.8319, 0.5737, 0.4283], ["O", 0.7014, 0.2251, 0.4812], ["Al", 0.6693, 0.4188, 0.6682], ["O", 0.3099, 0.1923, 0.7615], ["O", 0.6132, 0.9742, 0.8471], ["Si", 0.7331, 0.5577, 0.2925], ["O", 0.6263, 0.8383, 0.49], ["O", 0.6122, 0.5788, 0.3785], ["Al", 0.3701, 0.1874, 0.6958], ["Al", 0.1034, 0.9645, 0.4349], ["Al", 0.3981, 0.7361, 0.3627], ["O", 0.9227, 0.9779, 0.3186], ["Al", 0.488, 0.792, 0.6361], ["Al", 0.9398, 0.2585, 0.5057], ["O", 0.0863, 0.7738, 0.6512], ["H", 0.6956, 0.1797, 0.1995], ["H", 0.7858, 0.4921, 0.2191], ["H", 0.8089, 0.1675, 0.2698], ["H", 0.0183, 0.6986, 0.2612], ["H", 0.3983, 0.4458, 0.8913], ["H", 0.7864, 0.9819, 0.9273], ["H", 0.6064, 0.0909, 0.7903], ["H", 0.0738, 0.8928, 0.8368]]}, "structure_after_r2scan": {"lattice_angstrom": [[10.97, 0.0, 0.0], [-5.485, 9.5, 0.0], [0.0, 0.0, 26.689]], "sites_fractional": [["W", 0.1133, 0.6138, 0.045], ["S", 0.7801, 0.281, 0.9862], ["S", 0.781, 0.281, 0.1033], ["W", 0.2795, 0.947, 0.0446], ["S", 0.9464, 0.6142, 0.9864], ["S", 0.9467, 0.6137, 0.104], ["W", 0.1133, 0.1143, 0.0454], ["S", 0.7794, 0.7796, 0.9872], ["S", 0.7801, 0.7809, 0.1045], ["W", 0.2798, 0.4473, 0.0452], ["S", 0.9472, 0.1145, 0.9867], ["S", 0.947, 0.1147, 0.1042], ["W", 0.446, 0.7803, 0.0453], ["S", 0.1138, 0.4476, 0.986], ["S", 0.1134, 0.4476, 0.1039], ["W", 0.446, 0.2802, 0.0452], ["S", 0.1122, 0.9473, 0.9862], ["S", 0.1138, 0.9474, 0.1039], ["W", 0.613, 0.6138, 0.0458], ["S", 0.2797, 0.2805, 0.9865], ["S", 0.2799, 0.2808, 0.1042], ["W", 0.7803, 0.9476, 0.0456], ["S", 0.4471, 0.614, 0.9866], ["S", 0.4459, 0.6139, 0.1042], ["W", 0.6127, 0.1144, 0.0451], ["S", 0.2799, 0.7801, 0.9861], ["S", 0.2795, 0.7809, 0.1038], ["W", 0.7798, 0.4475, 0.0451], ["S", 0.4463, 0.1143, 0.9859], ["S", 0.4444, 0.1124, 0.1033], ["W", 0.9464, 0.7805, 0.0455], ["S", 0.6127, 0.4476, 0.9866], ["S", 0.6129, 0.4464, 0.1043], ["W", 0.9474, 0.2812, 0.045], ["S", 0.6126, 0.9472, 0.9869], ["S", 0.6128, 0.9479, 0.1041], ["O", 0.4377, 0.1286, 0.4957], ["O", 0.8428, 0.5755, 0.2477], ["O", 0.1983, 0.2714, 0.2957], ["O", 0.3521, 0.7045, 0.85], ["O", 0.2171, 0.8994, 0.4534], ["O", 0.6623, 0.4019, 0.5407], ["O", 0.3962, 0.3436, 0.3547], ["O", 0.0891, 0.2161, 0.7883], ["Si", 0.9957, 0.2918, 0.8057], ["O", 0.2959, 0.409, 0.6113], ["O", 0.9221, 0.2129, 0.2609], ["Al", 0.2377, 0.0084, 0.7703], ["O", 0.6027, 0.1944, 0.1977], ["O", 0.3771, 0.7034, 0.4297], ["Al", 0.2994, 0.6863, 0.5595], ["O", 0.6848, 0.8764, 0.6199], ["Al", 0.647, 0.7878, 0.554], ["O", 0.296, 0.8216, 0.349], ["Al", 0.9879, 0.9047, 0.5496], ["Al", 0.8276, 0.9482, 0.4736], ["O", 0.6173, 0.146, 0.579], ["Al", 0.5534, 0.4538, 0.5072], ["Al", 0.122, 0.9532, 0.6702], ["Al", 0.9722, 0.2981, 0.6866], ["O", 0.1163, 0.6192, 0.4169], ["O", 0.4142, 0.9783, 0.2566], ["Al", 0.4184, 0.9278, 0.7284], ["O", 0.2681, 0.4242, 0.4245], ["O", 0.8538, 0.7159, 0.3274], ["O", 0.9169, 0.2994, 0.7523], ["O", 0.0914, 0.8063, 0.2777], ["O", 0.0614, 0.2854, 0.3641], ["Al", 0.443, 0.8624, 0.8214], ["Al", 0.1788, 0.7936, 0.4006], ["Al", 0.0033, 0.0242, 0.7827], ["Al", 0.5485, 0.1426, 0.4455], ["Al", 0.54, 0.6278, 0.3302], ["O", 0.9833, 0.9276, 0.4832], ["Al", 0.3088, 0.9609, 0.5107], ["O", 0.8153, 0.4873, 0.6202], ["O", 0.8695, 0.1904, 0.8429], ["Al", 0.2734, 0.9114, 0.2954], ["O", 0.9698, 0.1701, 0.6388], ["Al", 0.6115, 0.133, 0.6442], ["Al", 0.768, 0.9424, 0.3573], ["O", 0.8292, 0.9701, 0.7936], ["O", 0.5431, 0.2447, 0.6635], ["O", 0.497, 0.8336, 0.7607], ["O", 0.331, 0.5085, 0.7741], ["Al", 0.1676, 0.666, 0.6674], ["O", 0.2541, 0.5452, 0.5161], ["O", 0.6184, 0.531, 0.6331], ["O", 0.0658, 0.964, 0.7322], ["O", 0.3071, 0.0019, 0.7051], ["O", 0.1112, 0.9799, 0.8215], ["Al", 0.4855, 0.8468, 0.4695], ["O", 0.5153, 0.9587, 0.6673], ["O", 0.588, 0.8104, 0.3421], ["Al", 0.3285, 0.3141, 0.4499], ["Al", 0.0133, 0.1842, 0.3065], ["O", 0.3676, 0.8374, 0.5192], ["Si", 0.5311, 0.1457, 0.2529], ["Al", 0.9529, 0.4619, 0.6002], ["Al", 0.072, 0.754, 0.5867], ["O", 0.0931, 0.4434, 0.8276], ["O", 0.5935, 0.1301, 0.7541], ["Al", 0.9344, 0.4965, 0.4261], ["Al", 0.3206, 0.2153, 0.3045], ["Al", 0.7412, 0.5694, 0.5802], ["Al", 0.0228, 0.8919, 0.3213], ["O", 0.2319, 0.1388, 0.652], ["O", 0.409, 0.3812, 0.6987], ["O", 0.8908, 0.1308, 0.4628], ["O", 0.645, 0.6223, 0.5372], ["O", 0.0894, 0.6112, 0.5682], ["Al", 0.9171, 0.2373, 0.4048], ["O", 0.5181, 0.3956, 0.4458], ["Al", 0.2513, 0.3876, 0.3557], ["O", 0.0823, 0.2642, 0.5437], ["O", 0.4606, 0.6558, 0.6792], ["Al", 0.2667, 0.3321, 0.75], ["O", 0.1657, 0.9148, 0.5533], ["Al", 0.2525, 0.4002, 0.5471], ["O", 0.3064, 0.4166, 0.875], ["O", 0.6591, 0.1796, 0.2911], ["Al", 0.2138, 0.5401, 0.4496], ["Al", 0.7091, 0.272, 0.3459], ["Al", 0.8088, 0.7015, 0.3955], ["O", 0.5182, 0.9779, 0.4282], ["O", 0.3683, 0.365, 0.5156], ["O", 0.4717, 0.7074, 0.5759], ["O", 0.217, 0.0304, 0.317], ["O", 0.8619, 0.3599, 0.3827], ["O", 0.0111, 0.3981, 0.4592], ["Si", 0.6943, 0.2679, 0.5381], ["O", 0.9062, 0.7182, 0.5641], ["O", 0.0448, 0.475, 0.6564], ["O", 0.3042, 0.7368, 0.6227], ["O", 0.1456, 0.3213, 0.7005], ["O", 0.9948, 0.943, 0.6196], ["O", 0.4529, 0.2335, 0.2658], ["Al", 0.2744, 0.5281, 0.8389], ["Al", 0.749, 0.2827, 0.7353], ["O", 0.6985, 0.4359, 0.3303], ["O", 0.7463, 0.4357, 0.7266], ["O", 0.2101, 0.1506, 0.4297], ["O", 0.8422, 0.9421, 0.5483], ["Si", 0.7669, 0.0178, 0.8407], ["Al", 0.3876, 0.6629, 0.7386], ["Al", 0.1627, 0.2503, 0.6433], ["O", 0.7847, 0.1038, 0.3676], ["O", 0.8686, 0.3298, 0.5532], ["Al", 0.8667, 0.9958, 0.6154], ["O", 0.5716, 0.2373, 0.3891], ["O", 0.7934, 0.9415, 0.8883], ["Al", 0.5676, 0.4032, 0.382], ["O", 0.2648, 0.7178, 0.7211], ["O", 0.8066, 0.8641, 0.4106], ["O", 0.6114, 0.5893, 0.279], ["O", 0.3454, 0.9381, 0.7921], ["Al", 0.4504, 0.5052, 0.6516], ["O", 0.7814, 0.2334, 0.6729], ["O", 0.0512, 0.851, 0.3853], ["O", 0.3585, 0.577, 0.3382], ["O", 0.844, 0.5876, 0.4303], ["O", 0.7093, 0.237, 0.4803], ["Al", 0.6802, 0.4304, 0.6685], ["O", 0.3141, 0.1955, 0.7595], ["O", 0.6091, 0.9936, 0.8413], ["Si", 0.7447, 0.5735, 0.294], ["O", 0.6395, 0.8534, 0.4923], ["O", 0.6241, 0.5928, 0.3804], ["Al", 0.3807, 0.2012, 0.6953], ["Al", 0.1122, 0.976, 0.4373], ["Al", 0.4107, 0.7524, 0.3653], ["O", 0.9338, 0.9936, 0.3209], ["Al", 0.4958, 0.8005, 0.6369], ["Al", 0.955, 0.2697, 0.5079], ["O", 0.0931, 0.7768, 0.6521], ["H", 0.6848, 0.1861, 0.192], ["H", 0.7995, 0.5121, 0.22], ["H", 0.8259, 0.1891, 0.2671], ["H", 0.0291, 0.7161, 0.262], ["H", 0.3987, 0.4437, 0.8871], ["H", 0.7359, 0.9281, 0.9174], ["H", 0.595, 0.1061, 0.7893], ["H", 0.1225, 0.9822, 0.8571]]}, "definitions": "The barrier for holes is the channel's valence edge less the insulator's, and that for electrons is the insulator's conduction edge less the channel's. By our own rule, the glass's valence edge passes over one filled level for every 20 anions, which in oxides usually puts it 0.2 to 0.7 eV under the highest, and with nitrogen can put it further. Its conduction edge passes over up to as many empty levels that are spread over fewer than ten atoms.", "run_times": ["r²SCAN and HSE06 on the channel in our DFT code, 2 runs (3 to 12 atoms): 22 to 28 s each on 16 vCPUs (AMD EPYC, Intel Xeon).", "melt, quench and vibrations of the glass with PET-MAD, 6 runs (125 atoms): 2,697 to 4,099 s each on 4 vCPUs (AMD EPYC).", "r²SCAN relaxation of the glass in our DFT code, 6 runs (125 atoms): 99 to 333 s each on 16 vCPUs (AMD EPYC, Intel Xeon).", "levels of the glass in our DFT code, once with HSE06 and twice with dielectric-dependent PBE0, 6 runs (125 atoms): 133 to 356 s each on 16 vCPUs (AMD EPYC, Intel Xeon).", "melt and quench of the film with PET-MAD, 16 runs (147 atoms): 881 to 2,013 s each on 4 vCPUs (Intel Xeon).", "relaxation of the sheet on the film with PET-MAD and D3, 16 runs (183 atoms): 630 to 2,398 s each on 4 vCPUs (AMD EPYC).", "r²SCAN+rVV10 relaxation of the stack in our DFT code, 16 runs (183 atoms): 53 to 1,229 s each on 16 vCPUs (AMD EPYC, Intel Xeon)."]}